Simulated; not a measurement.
{"formula": "Rb4P21I", "space_group": "Cmcm", "property": "band gap under pressure", "method": {"name": "r²SCAN+rVV10, from cells of slightly less and more volume with the shape and atoms relaxed, at 0 K", "program": "dft", "known_error": "In our tests of r²SCAN on nine mostly stiff crystals without moments, the gap's dE/d ln V was on average 1.0 eV from the measured one and its dE/dP 7 meV per GPa, though a soft crystal's error per GPa can be many times that."}, "notes": ["The slopes leave out spin–orbit coupling, which can change them.", "The remaining notes are on the crystal's structure and ground state.", "The gap in r²SCAN+rVV10 is typically 20 to 30% too narrow, by our tests."], "structure": {"cell": {"a": 22.008, "b": 13.211, "c": 9.796}, "sites": [["Rb", "8e", 0.1204, 0, 0], ["Rb", "8g", 0.0846, 0.3351, 0.25], ["P", "4c", 0, 0.5423, 0.25], ["P", "8f", 0, 0.3512, 0.5858], ["P", "8g", 0.1728, 0.5562, 0.25], ["P", "8g", 0.2202, 0.223, 0.25], ["P", "8g", 0.2301, 0.061, 0.25], ["P", "16h", 0.0743, 0.2427, 0.6345], ["P", "16h", 0.1506, 0.3398, 0.5752], ["P", "16h", 0.2211, 0.2192, 0.5841], ["I", "4c", 0, 0.0906, 0.25]], "relaxed_in": "r²SCAN+rVV10", "starting_structure": "a measured one from the Crystallography Open Database"}, "values": {"gap_slope_with_pressure_meV_per_GPa": -153, "gap_slope_with_log_volume_eV": 2.48, "least_direct_gap_slope_with_log_volume_eV": 1.58, "hydrostatic_bulk_modulus_GPa": 16.2}, "ground_state": {"method": "r²SCAN+rVV10", "program": "dft", "energy_above_hull_meV_per_atom": 0, "band_gap_eV": 1.36, "band_gap_with_spin_orbit_eV": 1.36, "magnetic_order": "none"}, "notes_on_the_results": {"notes": ["With 2% less and more volume (steps of 0.02 in ln V), and the shape and atoms relaxed, the pressure changes by +0.34 and −0.31 GPa, which is a bulk modulus of 16.2 GPa. Each 1% of volume changes a by 0.07%, b by 0.73% and c by 0.20%.", "The r²SCAN+rVV10 gap changes by −52 meV when squeezed and by +47 meV when stretched, so dE/d ln V is 2.48 eV and dE/dP is −152.7 meV per GPa.", "The least direct gap changes by −33 meV when squeezed and by +31 meV when stretched, so its dE/d ln V is 1.58 eV and its dE/dP is −97.6 meV per GPa."]}, "run_times": {"this_property": ["r²SCAN+rVV10 relaxation in a fixed cell, 6 runs (52 atoms, 36 k-points): from 32 s to 1.7 min (both of those: 4 steps) on 16 vCPUs, summing to 6.4 min.", "r²SCAN+rVV10 single point with band energies, 3 runs (52 atoms, bands at 15 k-points): from 14 s (9 k-points) to 18 s (8 k-points) on 16 vCPUs (AMD EPYC), summing to 48 s.", "Together these used 1.9 vCPU-hours."]}}